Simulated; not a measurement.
{"formula": "ZnSnP2", "space_group": "I-42d", "property": "the electronic and static permittivities, Born charges and optical vibrations at Γ", "method": {"name": "the dielectric response, starting from the crystal as relaxed in PBE", "program": "our DFT code", "run_in": "PBE", "as_run": ["Our DFT code calculated the response to a field and the vibrations at Γ by perturbation theory in PBE, for the relaxed crystal."], "by_quantity": ["birefringence: PBE, of the electrons alone, at long wavelengths; in size", "refractive index: PBE, of the electrons alone, at long wavelengths"], "in_general": "Perturbation theory gives the electronic permittivity and, except in most magnets, the Born charges. Where it can't take the ground state's functional, another stands in. Harmonic vibrations give the ions' part. Against measurements, r²SCAN's electronic permittivity was typically 5% off (HSE06's 2%), at worst 31% high or 66% low, and the top frequency 3%. Across 120 crystals, r²SCAN's static permittivity was typically 4% off below 20, and 21% above. Our DFT code gives the electrons' response and force constants. A repeat uses VASP. Our own scripts take slopes where runs give only forces or Berry phases, impose symmetry and sum rules, find the modes, and apply Gonze and Lee's formulas.", "caveats": ["In our tests r²SCAN's ε∞ was 7% above measurement in GaAs, but 29% in Cu₂O, whose band edge has d states."]}, "notes": ["Our DFT code calculated the response to a field and the vibrations at Γ by perturbation theory in PBE, for the relaxed crystal."], "caution": "Some of these results are doubtful; see the notes after them.", "structure": {"cell": {"a": 5.702, "c": 11.433}, "sites": [["Zn", "4a", 0, 0, 0], ["Sn", "4b", 0, 0, 0.5], ["P", "8d", 0.2278, 0.25, 0.125]], "relaxed_in": "PBE", "starting_structure": "a calculated one from the Materials Project"}, "values": {"electronic_permittivity": 12.54, "static_permittivity": 15.0, "refractive_index": 3.542, "birefringence": 0.006, "lowest_optical_vibration_at_Γ_in_cm⁻¹": 81, "highest_vibration_at_Γ_without_the_longitudinal_shift_in_cm⁻¹": 337, "highest_vibration_at_Γ_with_the_longitudinal_shift_in_cm⁻¹": 340}, "notes_on_the_results": {"notes": ["Electronic permittivity ε∞, with the ions held: 12.53 in the plane of a and b and 12.57 along c, with a mean of 12.54. Well below the gap and above the vibrations, the mean gives a refractive index of 3.542, and the birefringence is 0.006, with the higher index for a field along c. In PBE, whose gaps are usually too narrow, the least direct gap is only 0.68 eV, so the index and the figures that follow from it may be too large. In our tests r²SCAN's ε∞ was 7% above measurement in GaAs, but 29% in Cu₂O, whose band edge has d states.", "Born charges in e, as means over directions: Zn +1.79, Sn +2.56, P −2.18.", "Static permittivity, with the ions free and the cell held: 14.9 in the plane of a and b and 15.1 along c, with a mean of 15.0. Of the 2.44 that the ions add to the mean, 0.80 comes from the vibration at 302 cm⁻¹ (kinetic energy 73% P and 18% Zn), 0.80 from that at 298 cm⁻¹ (79% P and 19% Zn) and 0.56 from that at 309 cm⁻¹ (80% P and 15% Sn). The polar vibrations' mean frequency, weighted by what each adds and taken over inverse squares, is 304 cm⁻¹. That leaves out those under 298 cm⁻¹, which together add only 0.09.", "Optical vibrations at Γ, without the longitudinal shift, in cm⁻¹: 81* (×2), 95*, 99, 110* (×2), 167* (×2), 194, 287, 289, 298* (×2), 302*, 309* (×2), 317* (×2), 318, 335, 337*. Those marked * are infrared-active. The lowest one's kinetic energy is 47% Sn, 37% Zn and 16% P, and the highest one's 89% P. With the field that a long polar wave brings, the highest frequency in any direction is 340 cm⁻¹, and that vibration's kinetic energy is 86% P and 14% Sn."], "on_the_method": {"caveats": ["In PBE, whose gaps are usually too narrow, the least direct gap is only 0.68 eV, so the index and the figures that follow from it may be too large."]}}, "run_times": {"this_calculation": ["Our DFT code, PBE DFPT Γ-point phonons, permittivity and Born charges with their ground state (8 atoms, 200 k-points, 5,280-point non-uniform k-mesh for the field's response in a reduced basis): 10 min on 32 vCPUs (AMD EPYC)."]}}